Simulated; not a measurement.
{"series": "Capture at the levels of Ge_Al–Zn_Al in α-Al₂O₃", "what_changes": "the charge", "about": "These values are gathered from the members' own records, and the series may have further members that aren't given here. A pair of members is compared in the methods that have both. The methods disagree on it if two put it in opposite orders, each by more than any stated margin, and it's otherwise too close to tell if one is within that margin. Signs are counted likewise. A percentage is null where the mean size is within the margin. Agreement between methods doesn't show that they're right.", "quantities": [{"quantity": "the level above the valence band, in eV", "methods_and_checks": ["DFT, in supercells of 120 to 224 sites, with the screened hybrid HSE06, r²SCAN with 1/ε∞ of exact exchange (DD-r²SCAN), the middle-range hybrid HISS and plain r²SCAN. Each has its own band edges and its own curves, along the line between the two charges' minima. A small v is a vacancy. HSE06's levels passed their lab check, missing 55 measured ones, mostly in Si, Ge and GaN, by 0.13 eV on average (10% of the gap), while HISS's and r²SCAN's failed it. HSE06's differences within a host missed by 0.14 eV, nearly their own mean size, its only three in oxides were about 0.4 eV too shallow, and no gate oxide or silicon nitride was checked."], "members": [{"member": "(+2/+1)", "note": "Its own record has further notes. It's outside the gap in r²SCAN.", "DD-r²SCAN": 0.91, "HISS": 0.37, "r²SCAN": -0.21}, {"member": "(+1/0)", "note": "Its own record has further notes.", "HSE06": 0.42, "DD-r²SCAN": 1.25, "HISS": 0.72, "r²SCAN": 0.19}, {"member": "(0/-1)", "note": "-1 is never the stable charge.", "HSE06": 6.54, "DD-r²SCAN": 7.74, "HISS": 7.35, "r²SCAN": 5.69}, {"member": "(-1/-2)", "note": "-1 is never the stable charge. Its own record has further notes.", "HSE06": 5.66, "DD-r²SCAN": 6.82, "HISS": 6.31, "r²SCAN": 4.92}]}, {"quantity": "the mean of the two charges' relaxation energies, in eV", "methods_and_checks": ["DFT, in supercells of 120 to 224 sites, with the screened hybrid HSE06, r²SCAN with 1/ε∞ of exact exchange (DD-r²SCAN), the middle-range hybrid HISS and plain r²SCAN. Each has its own band edges and its own curves, along the line between the two charges' minima. A small v is a vacancy. These missed their lab check: 20 in HSE06, mostly in GaN, were too large by 0.17 eV on average (53% of their mean), as an offset and not a factor, though changes within a host were good to 28%."], "members": [{"member": "(+2/+1)", "note": "Its own record has further notes. r²SCAN's rests on an extended curve.", "HSE06": 0.8, "DD-r²SCAN": 1.25, "HISS": 1.16, "r²SCAN": 0.59}, {"member": "(+1/0)", "note": "Its own record has further notes. HSE06's and r²SCAN's rest on an extended curve.", "HSE06": 0.83, "DD-r²SCAN": 1.25, "HISS": 1.2, "r²SCAN": 0.69}, {"member": "(0/-1)", "note": "-1 is never the stable charge. HSE06's and r²SCAN's rest on an extended curve.", "HSE06": 2.03, "DD-r²SCAN": 2.27, "HISS": 2.27, "r²SCAN": 1.96}, {"member": "(-1/-2)", "note": "-1 is never the stable charge. Its own record has further notes.", "HSE06": 1.73, "DD-r²SCAN": 1.86, "HISS": 1.89, "r²SCAN": 1.65}], "agreement": {"margin": 0.03, "all methods": {"on_each_member's_sign": {"agree": 4, "disagree": 0}, "on_each_pair's_order": {"agree": 5, "disagree": 0}}, "DD-r²SCAN against HSE06": {"on_each_member's_sign": {"agree": 4, "disagree": 0}, "on_each_pair's_order": {"agree": 5, "disagree": 0}, "mean_difference": 0.31, "mean_absolute_difference_as_percent_of_the_mean_size": 23.0, "mean_absolute_difference_in_changes_between_members_as_percent_of_their_mean_size": 24.8}, "HISS against HSE06": {"on_each_member's_sign": {"agree": 4, "disagree": 0}, "on_each_pair's_order": {"agree": 5, "disagree": 0}, "mean_difference": 0.282, "mean_absolute_difference_as_percent_of_the_mean_size": 21.0, "mean_absolute_difference_in_changes_between_members_as_percent_of_their_mean_size": 16.3}, "r²SCAN against HSE06": {"on_each_member's_sign": {"agree": 4, "disagree": 0}, "on_each_pair's_order": {"agree": 5, "disagree": 0}, "mean_difference": -0.125, "mean_absolute_difference_as_percent_of_the_mean_size": 9.3, "mean_absolute_difference_in_changes_between_members_as_percent_of_their_mean_size": 10.5}}}, {"quantity": "the classical barrier to capturing an electron, in eV, where the level is in the gap and the curves give one under 2.5", "methods_and_checks": ["DFT, in supercells of 120 to 224 sites, with the screened hybrid HSE06, r²SCAN with 1/ε∞ of exact exchange (DD-r²SCAN), the middle-range hybrid HISS and plain r²SCAN. Each has its own band edges and its own curves, along the line between the two charges' minima. A small v is a vacancy. These missed their lab check: half of 16 in HSE06 were 0.12 to 2.3 eV where the measured activation energy is under 0.09, so a high one doesn't show that the real capture is slow."], "members": [{"member": "(+2/+1)", "note": "Its own record has further notes. HSE06's is over 2.5."}, {"member": "(+1/0)", "note": "Its own record has further notes. HSE06's is over 2.5."}, {"member": "(0/-1)", "note": "-1 is never the stable charge. HSE06's, DD-r²SCAN's and r²SCAN's rest on an extended curve.", "HSE06": 0.03, "DD-r²SCAN": 0.0, "HISS": 0.0, "r²SCAN": 0.03}, {"member": "(-1/-2)", "note": "-1 is never the stable charge. Its own record has further notes. DD-r²SCAN's rests on an extended curve.", "HSE06": 0.07, "r²SCAN": 0.04}]}, {"quantity": "the classical barrier to capturing a hole, in eV, where the level is in the gap and the curves give one under 2.5", "methods_and_checks": ["DFT, in supercells of 120 to 224 sites, with the screened hybrid HSE06, r²SCAN with 1/ε∞ of exact exchange (DD-r²SCAN), the middle-range hybrid HISS and plain r²SCAN. Each has its own band edges and its own curves, along the line between the two charges' minima. A small v is a vacancy. These missed their lab check: half of 16 in HSE06 were 0.12 to 2.3 eV where the measured activation energy is under 0.09, so a high one doesn't show that the real capture is slow."], "members": [{"member": "(+2/+1)", "note": "Its own record has further notes. DD-r²SCAN's rests on an extended curve.", "DD-r²SCAN": 0.01}, {"member": "(+1/0)", "note": "Its own record has further notes. HSE06's, DD-r²SCAN's and r²SCAN's rest on an extended curve.", "HSE06": 0.04, "DD-r²SCAN": 0.02, "HISS": 0.03, "r²SCAN": 0.08}, {"member": "(0/-1)", "note": "-1 is never the stable charge. HSE06's is over 2.5."}, {"member": "(-1/-2)", "note": "-1 is never the stable charge. Its own record has further notes. HSE06's is over 2.5."}]}]}